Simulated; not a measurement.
{"formula": "Ba2SnSe2S2", "space_group": "P2_1/m", "property": "Seebeck coefficient against doping and temperature", "of": {"carriers": "holes"}, "method": {"name": "Boltzmann equation at a constant relaxation time, on r²SCAN's bands with spin–orbit coupling and without rVV10", "program": "The DFT code and BoltzTraP2 26.3.1", "known_error": "In our only tests with gaps over 1 eV in r²SCAN, on three oxides and TiCoSb, whose gaps reach 2.2 eV, it fell short of all 14 measured coefficients, typically by a third. Our checks add no k-points between the lines that a note describes, so a value can occasionally be off by several times what they show, above all where many bands cross near an edge, as in a supercell."}, "notes": ["Each mass is that of one parabolic band with as many holes and the same conductivity or Seebeck coefficient.", "The values without an axis are for grains of all orientations side by side. In so low a symmetry the axes are the conductivity's principal ones, which are found anew at each doping and temperature.", "While one sign of carrier conducts, the coefficient depends on how the relaxation time changes with energy, and not on its length. The second set of values has scattering in proportion to the density of states, which in doped crystals missed measurements by more, nearly always falling short, and sometimes had the wrong sign.", "The highest power factor is sought among the dopings of 10¹⁷ to 10²¹ per cm³ that give the coefficient the carriers' own sign, and leave the Fermi level within 0.5 eV of the gap.", "Doping only moves the Fermi level in the static crystal's bands, which is crude at 10²¹ per cm³. Phonon drag and polarons are left out, and whether the crystal can be so doped or so heated isn't calculated.", "The remaining notes are on the crystal's structure and ground state.", "The gap in r²SCAN+rVV10 is typically 20 to 30% too narrow, by our tests."], "structure": {"cell": {"a": 7.283, "b": 6.977, "c": 8.894, "beta": 108.18}, "sites": [["Ba", "2e", 0.2187, 0.25, 0.0555], ["Ba", "2e", 0.2428, 0.25, 0.5591], ["Sn", "2e", 0.7717, 0.25, 0.197], ["Se", "2e", 0.587, 0.25, 0.3917], ["Se", "2e", 0.5947, 0.25, 0.906], ["S", "4f", 0.0025, 0.0096, 0.7434]], "relaxed_in": "r²SCAN+rVV10", "starting_structure": "a guess, made by putting other elements into another crystal's structure, and relaxing or resizing it with learned potentials"}, "values": {"net_doping_per_cm3": [1e+18, 1e+19, 1e+20, 1e+21], "seebeck_coefficient_microvolt_per_K": {"300 K": [488, 294, 125, 24], "600 K": [585, 388, 200, 54], "900 K": [640, 442, 248, 84]}, "seebeck_coefficient_with_scattering_by_density_of_states_microvolt_per_K": {"300 K": [429, 235, 74, 7], "600 K": [521, 324, 139, 15], "900 K": [576, 379, 187, 30]}, "seebeck_coefficient_by_axis_microvolt_per_K": {"best conducting": {"300 K": [488, 294, 125, 30], "600 K": [588, 391, 204, 58], "900 K": [644, 446, 253, 86]}, "second": {"300 K": [488, 294, 126, -2], "600 K": [582, 384, 195, 26], "900 K": [629, 431, 236, 64]}, "third": {"300 K": [487, 293, 121, -10], "600 K": [569, 372, 179, 42], "900 K": [620, 422, 228, 90]}}, "conductivity_over_relaxation_time_1e18_per_ohm_m_s": {"300 K": [0.039, 0.39, 3.5, 20], "600 K": [0.032, 0.32, 3.0, 18], "900 K": [0.026, 0.26, 2.4, 16]}, "conductivity_over_relaxation_time_by_axis_1e18_per_ohm_m_s": {"best conducting": {"300 K": [0.09, 0.89, 8.0, 50], "600 K": [0.074, 0.73, 6.9, 46], "900 K": [0.061, 0.61, 5.8, 40]}, "second": {"300 K": [0.015, 0.15, 1.3, 6.8], "600 K": [0.012, 0.12, 1.1, 5.8], "900 K": [0.0094, 0.094, 0.88, 5.1]}, "third": {"300 K": [0.013, 0.13, 1.1, 3.2], "600 K": [0.0098, 0.097, 0.88, 3.5], "900 K": [0.0073, 0.072, 0.67, 3.5]}}, "undoped_seebeck_coefficient_microvolt_per_K": {"900 K": -143}, "undoped_seebeck_coefficient_with_scattering_by_density_of_states_microvolt_per_K": {"900 K": -479}, "undoped_seebeck_coefficient_by_axis_microvolt_per_K": {"best conducting": {"900 K": 459}, "second": {"900 K": -1065}, "third": {"900 K": 82}}, "undoped_conductivity_over_relaxation_time_1e18_per_ohm_m_s": {"900 K": 1.2e-05}, "undoped_conductivity_over_relaxation_time_by_axis_1e18_per_ohm_m_s": {"best conducting": {"900 K": 1.9e-05}, "second": {"900 K": 1.3e-05}, "third": {"900 K": 3.7e-06}}, "undoped_carriers_of_each_sign_per_cm3": {"900 K": 210000000000000.0}, "fermi_level_below_the_valence_band_top_eV": {"300 K": [-0.08, -0.02, 0.07, 0.27], "600 K": [-0.23, -0.11, 0.03, 0.26], "900 K": [-0.4, -0.22, -0.03, 0.23]}, "conductivity_mass_in_electron_masses": {"300 K": [0.72, 0.73, 0.81, 1.4], "600 K": [0.88, 0.89, 0.95, 1.5], "900 K": [1.1, 1.1, 1.2, 1.7]}, "seebeck_mass_in_electron_masses": {"300 K": [0.96, 0.97, 1.0, 0.81], "600 K": [1.0, 1.0, 1.0, 0.9], "900 K": [1.0, 1.0, 1.0, 0.98]}, "highest_power_factor_over_relaxation_time_1e10_W_per_m_K2_s": {"300 K": 5.5, "600 K": 12, "900 K": 18}, "doping_at_that_power_factor_per_cm3": {"300 K": 8e+19, "600 K": 2e+20, "900 K": 3e+20}, "seebeck_coefficient_at_that_power_factor_microvolt_per_K": {"300 K": 139, "600 K": 158, "900 K": 171}, "gap_of_these_bands_eV": 2.07}, "ground_state": {"method": "r²SCAN+rVV10", "program": "dft", "energy_above_hull_meV_per_atom": 0, "magnetic_order": "none"}, "notes_on_the_results": {"notes": ["The bands have a gap of 2.07 eV, against a gap of 2.10 eV without spin–orbit coupling.", "Within 0.3 eV of their top, the valence bands have maxima at Γ (one valley).", "The sums count the calculated bands' states within 1.2 eV of the band edges, with BoltzTraP2's limit on the Fermi function's argument (fd._FD_XMAX) set to 60. For the second set, our script finds the mean squared velocity at each energy in bins of 0.005 meV, on up to eight randomly shifted k-meshes.", "BoltzTraP2 interpolated the bands from 593 k-points that symmetry leaves distinct, and misses further points near the edges by about 1 meV. The crystal's lattice planes lie up to 8.4 Å apart, so each k-point near a band edge was put on a line of 12 across the zone, at right angles to those planes. As a check, the sums were repeated with lines of half as many, and with a Fourier series that is smoother from one line to the next, each time with other random shifts. That changes the given tables of Seebeck coefficients and conductivities by 1% or less, with a coefficient's size taken as at least 86 μV/K and at most 500.", "The undoped values hang on the gap, and the coefficient above all on the assumption that electrons and holes have the same relaxation time. At 900 K they hold only for a perfect crystal, since a real one's defects can outnumber so few carriers. At 300 and 600 K so few carriers cross the gap that they aren't given."]}, "run_times": {"this_property": ["r²SCAN single point (14 atoms, 24 k-points): 14 s on 4 vCPUs (AMD EPYC).", "r²SCAN single point (14 atoms, 96 k-points): 12 s on 16 vCPUs (AMD EPYC).", "r²SCAN single point with band energies (14 atoms, 24 k-points, bands at 73 k-points): 17 s on 16 vCPUs (AMD EPYC).", "r²SCAN single point with band energies (14 atoms, 24 k-points, bands at 11 k-points): 21 s on 4 vCPUs (AMD EPYC).", "r²SCAN+SOC single point with band energies, 3 runs (14 atoms, 24 k-points): from 21 s (bands at 33 k-points) to 3.5 min (bands at 130 k-points) on 16 vCPUs, summing to 6.3 min.", "r²SCAN+SOC single point with band energies, 2 runs (14 atoms, 24 k-points, bands at 176 k-points): 3.5 to 7.9 min each on 16 vCPUs (Intel Xeon).", "BoltzTraP2, band interpolation and Boltzmann transport, 3 runs (14 atoms, 11 bands): from 10 s (425 irreducible k-points) to 15 s (593 irreducible k-points) on 4 vCPUs (AMD EPYC), summing to 37 s.", "BoltzTraP2, band interpolation and search for valleys (14 atoms, 11 bands, 247 irreducible k-points): 2 s on 4 vCPUs (Intel Xeon).", "Together these used 4.9 vCPU-hours."]}}